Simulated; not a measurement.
{"formula": "Co3Ni4Rh2", "space_group": "C2/m", "property": "magnetocrystalline anisotropy and orbital moments", "method": {"name": "r²SCAN with spin–orbit coupling, in the projected form, by second variation, summed by tetrahedra, without the spins' canting", "program": "dft", "known_error": "On 20 ferromagnetic metals in our tests, given their measured structures and orders, it had the measured easy direction for 16 and the anisotropy constant within a factor of two for 10, but another order can reverse its sign. r²SCAN has no unique form for spins that can tilt. On 60 random magnets with small cells, in the DFT code but with smearing, older PAW data and coarser k-meshes, the spin–orbit part in its multicollinear form, which we trust less, differed from the projected form's by a median of 21%, and had the other sign for 6."}, "notes": ["The anisotropy field is 2K/M, the magnetic hardness is √(K/μ₀M²), and the bound on the energy product is for a coercivity as large as that field.", "The anisotropy is for 0 K, and includes the dipolar energy. We haven't tested the orbital moments against measurements.", "An element's sites are numbered as they come in the structure.", "The remaining notes are on the crystal's structure and ground state.", "r²SCAN puts the magnetic metals Cr, Fe and Co too low in energy beside many of their compounds, so one that has been made can seem unstable, most of all where that element is among its competing phases.", "r²SCAN can give a metal moments that are too large, or that the real one lacks, and can choose the wrong order."], "caution": "The crystal's structure or ground state is in some doubt; see the notes after the results.", "values": {"anisotropy_constant_MJ_per_m3": 0.87, "anisotropy_energy_meV_per_magnetic_atom": 0.08, "easy_axis": "[2 0 −1]", "hard_axis": "[203]", "direction_is_clear_of_the_k_point_error": true, "anisotropy_field_T": 1.8, "magnetic_hardness_parameter": 0.85, "bound_on_the_energy_product_kJ_per_m3": 300, "spin_magnetisation_T": 1.23, "orbital_moments_μB": {"spins along [2 0 −1]": {"Co1": 0.1, "Co2": 0.09, "Ni1": 0.053, "Ni2": 0.061, "Rh": 0.065}, "spins along b": {"Co1": 0.08, "Co2": 0.085, "Ni1": 0.052, "Ni2": 0.049, "Rh": 0.065}}}, "structure": {"cell": {"a": 8.07, "b": 3.59, "c": 7.606, "beta": 109.92}, "sites": [["Co", "2a", 0, 0, 0], ["Co", "4i", 0.3393, 0, 0.4473], ["Ni", "4i", 0.0004, 0, 0.3357], ["Ni", "4i", 0.3324, 0, 0.1115], ["Rh", "4i", 0.3318, 0, 0.7741]], "relaxed_in": "r²SCAN", "starting_structure": "a calculated one from the Alexandria database"}, "ground_state": {"method": "r²SCAN", "program": "dft", "energy_above_hull_meV_per_atom": 20, "magnetic_order": "ferromagnetic"}, "notes_on_the_results": {"notes": ["Spin–orbit coupling is added to the collinear state by second variation. In r²SCAN the spin moments within atomic spheres are Co1 2.11, Co2 2.09, Ni1 0.86, Ni2 0.89, Rh 0.92 μB. The magnetic atoms are taken to be those of Co1, Co2, Ni1 and Ni2.", "The easiest direction is [2 0 −1]. Spins along b cost 0.080 meV per magnetic atom more, and along [203], the hardest, 0.138. The barrier between the first two is K = 0.87 MJ/m³, to within about 0.08 from the k-points and how they are summed.", "In meV per magnetic atom, the energy along b less that along [2 0 −1] is made of +0.095 from spin–orbit coupling in second variation with smearing, −0.015 from removing the smearing and +0.000 from the dipolar fields between the atoms (without a sample's shape). Half the change in each element's spin–orbit energy is Co +0.089, Ni −0.039, Rh +0.046. That splits what two elements cause together equally between them, and would add up to the first part if second order were exact.", "Orbital moments are means over a site's atoms, projected on orthogonalised (Löwdin) atomic orbitals, in second variation, and positive where parallel to the atom's spin.", "The dipolar part is summed over the spin density of the run without spin–orbit coupling. It leaves out each atom's field on itself, taking an atom to be all the points that lie nearest to it.", "In its projected form, r²SCAN sees the spin density only along the direction that is being tested, so a tilt of the spins away from that direction has no exchange field. Symmetry lets the spins cant when they lie along some of these directions. The projected form leaves out the energy of that canting, which can exceed the whole anisotropy, and reverse its sign.", "The finest k-mesh has 11,664 points. The directions' energies are summed on it by tetrahedra, which have no smearing but converge more slowly with the k-mesh. The density, the spin and orbital moments and the elements' shares have a Gaussian smearing of 0.1 eV. The PAW data and the cutoff, of 561 eV, are the defaults of the DFT code.", "The remaining notes are on the crystal's structure and ground state.", "The ground state leaves out spin–orbit coupling, which is strong on Rh, and can change or remove the moments, and with them the order and any gap."]}, "run_times": {"this_property": ["r²SCAN single point (9 atoms, 432 k-points, spin-polarised): 63 s on 8 vCPUs (Intel Xeon).", "NumPy and SciPy, dipolar sum over the spin density: 6 s on 8 vCPUs (Intel Xeon).", "r²SCAN single point with force-theorem magnetic anisotropy, continued from the converged state, 2 runs (9 atoms, 432 k-points, spin-polarised): 10 min (3,456-point k-mesh for the non-self-consistent bands) and 26 min (11,664-point k-mesh for the non-self-consistent bands) on 8 vCPUs (Intel Xeon).", "Together these used 4.9 vCPU-hours."]}}